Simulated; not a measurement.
{"formula": "Ho2O2Se", "space_group": "P-3m1", "property": "refractive index and optical absorption", "method": {"name": "r²SCAN by independent particles, moved to HSE06's gap, without excitons, local fields, phonons or spin–orbit coupling", "program": "our DFT code"}, "notes": ["The 4f electrons of Ho are held in the core, so every transition from or to them is missing, and the real crystal can absorb light below these onsets.", "The onsets share the error of HSE06's gap. In our tests on six semiconductors with 4f electrons in the core, HSE06's gap was narrower than the measured one, mostly an edge of absorption, by 0.35 eV on average and by up to 0.6.", "The remaining notes are on the crystal's structure and ground state.", "Ho is calculated as trivalent, with its 4f electrons held in the core, so their moment and levels are left out. Its PAW file is pslibrary's, regenerated with an added f projector that was set by agreement with VASP.", "The gap in r²SCAN is usually too narrow, but the 4f levels that are left out, above all Pr's and Tb's, can really lie inside a wide gap, and make the real one narrower still."], "values": {"refractive_index_at_long_wavelengths": 2.24, "electronic_permittivity": 5.02, "refractive_index_at_589_nm": 2.31, "refractive_index_at_589_nm_by_polarisation": {"across c": 2.3, "along c": 2.34}, "birefringence_at_long_wavelengths": 0.036, "birefringence_at_589_nm": 0.037, "abbe_number": 25, "onset_of_direct_absorption_at_1_per_μm_eV": 4.13, "onset_above_band_gap_eV": 1.0, "onset_of_direct_absorption_at_10_per_μm_eV": 4.88, "direct_absorption_at_589_nm_per_μm": 0, "efficiency_of_an_ideal_solar_cell_0.5_μm_thick_by_direct_absorption_percent": 0.1}, "structure": {"cell": {"a": 3.8, "c": 6.754}, "sites": [["Ho", "2d", "1/3", "2/3", 0.2915], ["O", "2d", "1/3", "2/3", 0.6253], ["Se", "1a", 0, 0, 0]], "relaxed_in": "r²SCAN", "starting_structure": "a measured one from the Crystallography Open Database"}, "ground_state": {"method": "r²SCAN", "program": "our DFT code", "energy_above_hull_meV_per_atom": 0, "magnetic_order_without_4f_moments": "none"}, "notes_on_the_results": {"notes": ["Every transition is moved up by 0.51 eV, which makes the least direct gap 3.28 eV, as in HSE06. The band gap in HSE06 is 3.14 eV, and without phonons nothing is absorbed between the two.", "The transition across r²SCAN's least direct gap, at Γ, is weak: its Kane energy 2|p|²/m is 0.03 eV, as a mean over polarisations (0.05 across c and 0.00 along c). That is summed over the 2 transitions within about 0.03 eV of the lowest. The first transition at that point whose mean Kane energy is 1 eV or more lies 0.90 eV higher.", "Direct absorption that is under 1 per μm, but can still matter in a thick piece, begins at the least direct gap of 3.28 eV.", "Some polarisation reaches 1 per μm at 4.10 eV, and at 4.18 eV all of them do, a spread of 0.08 eV. By axis, it is first reached at 4.10 eV across c and 4.18 eV along c.", "Up to 10 eV, the mean ε₂, smoothed, has a peak of 12 at 7.8 eV.", "Sunlight (AM1.5G) offers 1.2 mA/cm² above the band gap of 3.14 eV, of which a film 500 nm thick on a mirror, with no reflection at its front, absorbs 0.1 by direct transitions. With only the radiative loss of a perfect absorber with that gap, a film's efficiency would be 0.1%.", "The remaining notes are on the crystal's structure and ground state.", "An estimate puts this formula's other structure higher. It rests on a stored DFT result in VASP's r²SCAN+rVV10, shifted by a fit to the scale of our DFT code's r²SCAN. Only the shift depends on a structure that a learned potential relaxed."], "on_the_method": {"known_error": "We have no test with 4f electrons held in the core, and in our tests on 54 other crystals with direct gaps over 1.2 eV, it missed the refractive index measured below the gap by 3% on average."}}, "run_times": {"this_property": ["Our DFT code, HSE06 single point (5 atoms, 144 k-points): 10 s on 16 vCPUs (AMD EPYC).", "Our DFT code, r²SCAN single point with independent-particle optics, 2 runs (5 atoms, 243 k-points): 4 s (1 k-point for the optics, 20 empty bands) and 2.5 min (28 empty bands) on 4 vCPUs (AMD EPYC).", "Together these used 13 vCPU-minutes."]}}